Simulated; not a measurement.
{"material": "amorphous SiO₂/largely crystalline HfO₂ with an oxide layer of P", "family": "dipole layers between amorphous silica and largely crystalline hafnia", "design": {"dopant": "P", "codopant": null, "share": 50}, "added_cations_1e14_per_cm2": {"P": 7.26}, "method": "Learned potentials made this structure. NEP89 quenched the two films, and PET-MAD relaxed them, and then, with every mass set to 25 u, melted the middle of the stack at 5000 K, held it at 3200 K for 4.5 ps, cooled it to 1400 K in 9 ps and then to 100 K, and relaxed it. r²SCAN at 500 eV (PAW, Γ point, dipole correction) then relaxed it for up to 12 steps, towards 0.12 eV/Å. Atoms tagged 0 stayed where the potentials put them, and those tagged 2 moved as one body. The undoped stacks' and crystalline oxides' values were calculated beforehand in the DFT code, with the same PAW files. A threshold shift is the vacuum step of a blank, which is the same stack with a layer of HfO₂, less this stack's. In trials with P alone, no chain of bonds joined the silica to the hafnia in 3 of 16 cells. The shift of such a cell is that of two separate faces with the oxide between them, and not of a bonded gate stack.", "check_against_measurements": "This method missed its check: for six elements, differences between mean shifts were 0.32 V off, where 0.25 was allowed and predicting no change gives 0.44. That supports a large change's direction, and not its size. The other quantities are unchecked. No measured shift was compared for P.", "limits": "There is no silicon channel, gate metal or fixed charge, and the layer was put at the interface by hand. The potentials have no explicit long-range electrostatics. PET-MAD's energies favour large dipoles more than r²SCAN's do, so it probably exaggerates differences between layers. The slab's free faces can set its gap. The melt's height is fixed by an assumed volume for each oxide, which the added thickness mostly repeats.", "note": "This is one small glass. Its step scatters from glass to glass by 0.6 to 1.2 V, depending on the layer, so only the mean of many is a prediction. A state's shares are as the DFT code divides it among the atoms, and another division would give other shares.", "zero_of_the_shifts": "The blank only adds HfO₂ to HfO₂, which should shift nothing, yet its vacuum step lies 0.26 ± 0.05 V from that of the stack with no layer, for an unknown cause. So the zero of these shifts is unsure by about that much, and those from the blank were mostly more negative than the measured ones.", "threshold_shift_of_all_cells_V": {"mean": -0.386, "standard_error": 0.126, "cells": 123, "mean_from_the_stack_with_no_layer": -0.117}, "r2SCAN": {"vacuum_step_hafnia_less_silica_eV": -0.529, "slab_gap_eV": 4.028, "highest_filled_state_shares": {"Si": 0.0, "O": 0.95, "Hf": 0.05, "P": 0.0}, "lowest_empty_state_shares": {"Si": 0.0, "O": 0.39, "Hf": 0.61, "P": 0.01}, "threshold_shift_V": -1.076, "largest_force_left_eV_per_angstrom": 0.116, "dopants": {"P": {"effective_coordination_number": 3.83, "oxygen_bond_angstrom": 1.532, "share_of_its_oxygens_on_Si": 0.17, "share_of_its_oxygens_on_Hf": 0.59}}, "Si_O_Si_bridges": 45, "oxygens_on_one_Si": 6, "O_O_bonds": 0}, "structure_from_the_learned_potentials": {"cell_angstrom": [10.5, 10.5, 31.0], "elements": "Si Si O O Si O O Si O Si Si Si O O O O Si Si O O O O Si O O O O O Si O Si O O O O O Si O Si O Si O O O O O O O O O Si O Si Si Si Si O Si O O O O O Si Si O O O O O O Si O Hf O Hf O O O O O O O O O Hf O Hf Hf O O O O O O Hf Hf O Hf Hf O O O O O O Hf Hf O Hf Hf Hf O O Hf O Hf O O Hf O Hf O O Hf Hf O Hf O O O O O O Hf O O O O Hf O Hf O O O O O P O P P O O P O O O O O O P O P O O O P P O O O O", "tags": "0110000100011010001011010101101001010110101110000001011100011110110101012221211111212112122112121111211222211121222122222222121122211122112211111111111111111111111111111111", "positions_angstrom": [[4.136, 7.156, 6.66], [6.903, 9.681, 12.224], [7.831, 2.714, 11.7], [8.192, 3.64, 8.979], [0.783, 10.255, 6.312], [3.46, 0.611, 9.345], [5.888, 6.121, 8.879], [4.29, 6.148, 11.998], [10.328, 5.417, 8.257], [1.398, 2.364, 6.806], [1.23, 7.497, 6.232], [6.446, 6.969, 13.883], [7.665, 9.192, 10.878], [1.045, 3.868, 6.382], [2.676, 2.964, 10.355], [9.166, 0.664, 9.178], [3.33, 0.616, 7.737], [4.938, 7.411, 9.276], [4.835, 6.436, 13.573], [4.761, 0.127, 7.198], [4.8, 1.16, 18.668], [7.116, 5.822, 12.935], [5.347, 4.935, 7.857], [3.369, 1.095, 11.973], [4.253, 4.158, 8.766], [6.548, 8.445, 13.212], [7.31, 9.97, 7.414], [1.107, 6.527, 10.388], [9.065, 8.425, 10.869], [4.71, 5.647, 6.541], [8.672, 3.502, 10.534], [0.608, 2.029, 8.187], [0.932, 1.259, 5.677], [1.125, 0.783, 10.426], [3.703, 7.352, 8.219], [4.556, 4.699, 11.392], [5.804, 9.42, 7.482], [5.197, 2.361, 10.607], [8.642, 5.836, 12.423], [8.168, 1.87, 7.032], [10.482, 1.53, 9.577], [9.794, 10.191, 6.909], [7.77, 0.35, 12.995], [5.574, 10.373, 11.652], [2.726, 6.25, 12.38], [0.265, 6.257, 5.788], [1.03, 7.616, 7.861], [5.348, 8.243, 6.414], [2.071, 10.156, 7.331], [5.714, 8.797, 8.986], [7.937, 3.423, 7.405], [10.09, 2.788, 10.466], [8.584, 0.428, 7.656], [2.623, 1.336, 10.551], [4.172, 3.581, 10.267], [1.675, 7.244, 11.714], [6.418, 3.913, 7.228], [10.377, 4.962, 6.695], [2.784, 7.264, 5.804], [4.616, 7.277, 10.877], [0.722, 7.791, 12.95], [8.838, 5.0, 11.079], [8.006, 2.616, 14.428], [0.256, 6.779, 9.026], [4.963, 1.344, 11.88], [8.942, 7.337, 12.024], [2.973, 2.084, 7.108], [9.497, 7.731, 9.48], [0.846, 8.879, 5.461], [0.444, 3.43, 13.054], [8.918, 4.305, 6.45], [7.396, 1.934, 13.05], [3.492, 0.305, 25.475], [10.112, 7.303, 24.011], [5.978, 2.054, 23.711], [8.573, 5.612, 21.054], [5.976, 5.552, 23.718], [4.65, 0.128, 21.873], [7.419, 5.887, 19.297], [4.882, 5.483, 16.446], [2.693, 7.212, 16.254], [0.715, 8.632, 16.984], [0.727, 9.051, 23.719], [9.981, 3.791, 15.424], [0.725, 5.554, 23.724], [6.074, 7.416, 19.908], [2.705, 2.631, 18.8], [2.199, 2.054, 25.103], [1.084, 9.838, 18.733], [8.741, 3.802, 25.48], [8.702, 2.058, 23.515], [7.557, 7.372, 21.378], [7.338, 9.692, 20.254], [3.455, 2.06, 23.519], [10.171, 8.651, 19.747], [10.112, 3.803, 24.008], [3.651, 5.711, 21.319], [9.761, 3.734, 21.82], [1.484, 4.294, 18.478], [8.628, 2.207, 21.456], [5.977, 9.052, 23.716], [0.935, 6.14, 17.687], [4.662, 6.067, 19.728], [3.453, 9.051, 23.522], [3.49, 3.803, 25.477], [8.699, 5.552, 23.523], [2.198, 5.552, 25.108], [3.365, 9.029, 21.438], [10.152, 0.661, 18.164], [5.666, 0.196, 20.19], [2.198, 9.052, 25.106], [8.875, 8.971, 21.321], [8.741, 0.306, 25.47], [8.739, 7.303, 25.481], [7.447, 9.051, 25.104], [2.256, 7.276, 21.525], [10.115, 0.303, 24.002], [6.3, 3.802, 25.529], [3.45, 5.552, 23.521], [7.449, 2.054, 25.1], [3.49, 7.302, 25.476], [4.865, 0.304, 24.005], [6.302, 0.305, 25.529], [1.05, 3.801, 25.535], [0.786, 6.941, 20.211], [7.447, 5.552, 25.106], [4.774, 7.362, 21.907], [6.597, 6.03, 17.192], [1.052, 0.304, 25.529], [1.049, 7.305, 25.539], [6.299, 7.304, 25.532], [10.08, 5.454, 19.784], [6.232, 7.747, 17.964], [9.531, 0.399, 21.771], [4.861, 3.803, 24.004], [8.701, 9.049, 23.521], [9.564, 5.446, 13.686], [1.94, 10.01, 20.497], [0.727, 2.055, 23.716], [4.862, 7.301, 24.005], [2.61, 0.337, 17.816], [3.402, 5.586, 15.231], [10.015, 7.192, 21.831], [5.697, 3.636, 19.32], [7.691, 4.326, 16.313], [7.267, 4.05, 21.379], [2.167, 7.917, 18.732], [9.461, 1.993, 18.155], [6.457, 1.944, 21.06], [0.876, 9.318, 12.434], [0.223, 4.44, 14.08], [8.532, 2.12, 19.336], [4.812, 3.886, 21.709], [2.82, 2.906, 15.752], [2.524, 4.207, 16.684], [5.769, 2.005, 13.135], [10.149, 9.494, 11.459], [8.695, 2.079, 16.749], [2.095, 5.137, 20.137], [1.34, 5.288, 14.637], [1.632, 7.469, 17.307], [10.422, 3.16, 18.137], [8.552, 3.278, 15.715], [6.932, 6.915, 15.374], [4.647, 9.014, 19.868], [3.592, 3.611, 14.629], [5.967, 3.434, 20.739], [3.484, 1.552, 18.041], [1.085, 10.369, 13.398], [3.932, 2.143, 16.637], [1.643, 2.081, 15.531], [2.071, 8.833, 11.419]]}, "structure_after_r2SCAN": {"cell_angstrom": [10.5, 10.5, 31.0], "elements": "Si Si O O Si O O Si O Si Si Si O O O O Si Si O O O O Si O O O O O Si O Si O O O O O Si O Si O Si O O O O O O O O O Si O Si Si Si Si O Si O O O O O Si Si O O O O O O Si O Hf O Hf O O O O O O O O O Hf O Hf Hf O O O O O O Hf Hf O Hf Hf O O O O O O Hf Hf O Hf Hf Hf O O Hf O Hf O O Hf O Hf O O Hf Hf O Hf O O O O O O Hf O O O O Hf O Hf O O O O O P O P P O O P O O O O O O P O P O O O P P O O O O", "tags": "0110000100011010001011010101101001010110101110000001011100011110110101012221211111212112122112121111211222211121222122222222121122211122112211111111111111111111111111111111", "positions_angstrom": [[4.136, 7.156, 6.66], [6.906, 9.659, 12.287], [7.798, 2.682, 11.611], [8.192, 3.64, 8.979], [0.783, 10.255, 6.312], [3.46, 0.611, 9.345], [5.888, 6.121, 8.879], [4.328, 6.095, 11.938], [10.328, 5.417, 8.257], [1.398, 2.364, 6.806], [1.23, 7.497, 6.232], [6.401, 6.911, 13.871], [7.689, 9.197, 10.936], [1.045, 3.868, 6.382], [2.682, 2.956, 10.362], [9.166, 0.664, 9.178], [3.33, 0.616, 7.737], [4.938, 7.411, 9.276], [4.791, 6.427, 13.504], [4.761, 0.127, 7.198], [4.785, 1.203, 18.361], [7.0, 5.891, 12.727], [5.347, 4.935, 7.857], [3.356, 1.057, 11.956], [4.253, 4.158, 8.766], [6.575, 8.438, 13.3], [7.31, 9.97, 7.414], [1.112, 6.458, 10.359], [9.094, 8.442, 10.898], [4.71, 5.647, 6.541], [8.685, 3.5, 10.518], [0.608, 2.029, 8.187], [0.932, 1.259, 5.677], [1.12, 0.766, 10.41], [3.703, 7.352, 8.219], [4.637, 4.651, 11.348], [5.804, 9.42, 7.482], [5.187, 2.283, 10.552], [8.557, 5.849, 12.351], [8.168, 1.87, 7.032], [10.482, 1.53, 9.575], [9.794, 10.191, 6.909], [7.749, 0.37, 13.017], [5.561, 10.311, 11.692], [2.747, 6.116, 12.288], [0.265, 6.257, 5.788], [1.03, 7.616, 7.861], [5.348, 8.243, 6.414], [2.071, 10.156, 7.331], [5.714, 8.797, 8.986], [7.937, 3.423, 7.405], [10.11, 2.802, 10.442], [8.584, 0.428, 7.656], [2.611, 1.328, 10.548], [4.192, 3.535, 10.248], [1.697, 7.152, 11.687], [6.418, 3.913, 7.228], [10.377, 4.962, 6.695], [2.784, 7.264, 5.804], [4.613, 7.267, 10.862], [0.782, 7.715, 12.937], [8.824, 5.009, 11.027], [7.917, 2.761, 14.287], [0.256, 6.779, 9.026], [4.947, 1.288, 11.849], [8.994, 7.332, 12.026], [2.973, 2.084, 7.108], [9.525, 7.759, 9.495], [0.846, 8.879, 5.461], [0.157, 3.358, 12.984], [8.918, 4.305, 6.45], [7.359, 1.949, 12.981], [3.64, 0.198, 25.045], [10.26, 7.196, 23.582], [6.126, 1.946, 23.282], [8.757, 5.502, 20.731], [6.124, 5.445, 23.289], [4.788, 0.044, 21.442], [7.596, 5.82, 19.11], [4.656, 5.313, 16.293], [2.649, 7.182, 15.806], [0.7, 8.576, 16.588], [0.875, 8.944, 23.289], [9.893, 3.829, 15.402], [0.873, 5.447, 23.295], [6.294, 7.456, 19.673], [2.664, 2.6, 18.504], [2.347, 1.947, 24.674], [1.139, 9.737, 18.335], [8.889, 3.695, 25.05], [8.85, 1.951, 23.086], [7.744, 7.275, 21.141], [7.379, 9.511, 19.922], [3.602, 1.953, 23.09], [10.25, 8.517, 19.333], [10.26, 3.696, 23.578], [3.844, 5.643, 20.814], [9.897, 3.582, 21.386], [1.356, 4.225, 18.168], [8.719, 2.087, 21.07], [6.125, 8.945, 23.286], [0.928, 6.112, 17.326], [4.931, 5.996, 19.24], [3.601, 8.944, 23.093], [3.638, 3.696, 25.048], [8.847, 5.445, 23.093], [2.346, 5.445, 24.678], [3.466, 8.973, 21.012], [10.117, 0.416, 17.742], [5.754, 0.132, 19.749], [2.346, 8.944, 24.677], [9.017, 8.868, 20.925], [8.889, 0.198, 25.04], [8.887, 7.196, 25.052], [7.595, 8.944, 24.674], [2.44, 7.188, 21.062], [10.263, 0.196, 23.573], [6.448, 3.695, 25.099], [3.597, 5.445, 23.092], [7.597, 1.947, 24.67], [3.637, 7.195, 25.046], [5.013, 0.196, 23.575], [6.45, 0.198, 25.099], [1.197, 3.694, 25.105], [0.948, 6.863, 19.784], [7.595, 5.444, 24.676], [4.938, 7.282, 21.456], [6.35, 5.748, 17.251], [1.2, 0.197, 25.1], [1.197, 7.198, 25.109], [6.447, 7.196, 25.102], [10.298, 5.274, 19.433], [6.411, 7.606, 17.718], [9.653, 0.291, 21.352], [5.009, 3.696, 23.574], [8.849, 8.942, 23.091], [9.362, 5.407, 13.668], [1.986, 9.892, 20.123], [0.875, 1.948, 23.286], [5.01, 7.194, 23.576], [2.627, 0.307, 17.494], [3.328, 5.467, 14.96], [10.204, 7.093, 21.414], [5.987, 3.646, 18.85], [7.597, 4.182, 16.373], [7.42, 3.936, 21.017], [2.246, 7.872, 18.276], [9.441, 1.743, 17.836], [6.512, 1.882, 20.612], [0.957, 9.239, 12.424], [0.049, 4.41, 13.984], [8.473, 1.786, 18.992], [4.952, 3.829, 21.21], [2.669, 2.794, 15.434], [2.313, 4.076, 16.347], [5.736, 2.007, 13.074], [10.199, 9.478, 11.503], [8.658, 1.92, 16.46], [2.313, 5.127, 19.62], [1.212, 5.262, 14.391], [1.622, 7.418, 16.885], [10.396, 2.9, 17.948], [8.473, 3.257, 15.632], [6.813, 6.585, 15.329], [4.733, 8.959, 19.438], [3.41, 3.497, 14.29], [6.142, 3.382, 20.29], [3.454, 1.551, 17.728], [1.251, 10.275, 13.378], [3.856, 2.126, 16.311], [1.537, 1.905, 15.259], [2.103, 8.735, 11.362]]}, "run_times": ["melt and quench of 2 cells with the learned potential PET-MAD, 64 runs (172 atoms): 2,562 to 6,478 s each on 4 vCPUs (AMD EPYC, Intel Xeon).", "r²SCAN relaxation, 127 runs (172 atoms): 106 to 929 s each on 16 vCPUs (AMD EPYC, Intel Xeon).", "HSE06 single point, 4 runs (172 atoms): 365 to 768 s each on 16 vCPUs (AMD EPYC, Intel Xeon)."]}